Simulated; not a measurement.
{"formula": "ScCoRu", "space_group": "Imma", "property": "relaxed structure and formation energy", "method": {"name": "r²SCAN", "program": "dft", "known_error": "On magnetic metals in our tests, it missed measured formation enthalpies by 0.08 eV per atom and volumes by 2% on average. Its competing phases and elements may have used any of our builds. Put on one zero, their energies agreed within 0.13 meV per atom in nine of ten, but about one magnetic run in fifty ended in another state."}, "notes": ["A learned potential took the relaxation's first steps, and DFT finished it. No distortion of lower symmetry was looked for, except any that an order of spins or orbitals brings, so the crystal may be unstable against one.", "The hull is built from a list of measured and predicted phases of these elements, in the same method. Most of those were relaxed by a learned potential and then loosely by DFT, which in a few left the potential's cell as it was.", "In our tests the cohesive energies of 22 transition metals missed by 0.4 eV per atom on average, and a compound carries its elements' errors in proportion.", "The states at the Fermi level are averaged over about 0.1 eV.", "The formation energy is relative to hcp Sc (ferromagnetic in r²SCAN, unlike the real metal; the moments lower that metal by about 40 meV per Sc atom), ferromagnetic fcc Co (lower in r²SCAN than its usual form) and hcp Ru.", "Our list of phases has no other structure of this formula, so none was compared.", "r²SCAN puts the magnetic metals Cr, Fe and Co too low in energy beside many of their compounds, so one that has been made can seem unstable, most of all where that element is among its competing phases. In our tests, the formation energies of CoSb, Co₂P, Zr₂Co, HfCo₂, FeGe, FeSi and Cr₃Si lay about 0.1 to 0.2 eV per atom above measured ones, but those of Pt's alloys with Cr or Fe (CrPt₃, FePt, FePt₃ and Fe₃Pt) lay about as far below.", "r²SCAN can give a metal moments that are too large, or that the real one lacks, and can choose the wrong order."], "caution": "Some of these results are doubtful; see the notes after them.", "structure": {"cell": {"a": 5.078, "b": 5.096, "c": 6.979}, "sites": [["Sc", "4e", 0, 0.25, 0.6285], ["Co", "4c", 0.25, 0.25, 0.25], ["Ru", "4a", 0, 0, 0]], "relaxed_in": "r²SCAN", "before_relaxation": {"source": "a calculated one, made by putting other elements into a structure from the Materials Project or the Crystallography Open Database and relaxing it with the learned potential PET-OMat", "space_group": "Imma", "cell": {"a": 4.971, "b": 5.042, "c": 7.155}, "sites": [["Sc", "4e", 0, 0.25, 0.625], ["Co", "4c", 0.25, 0.25, 0.25], ["Ru", "4a", 0, 0, 0]]}}, "values": {"formation_energy_eV_per_atom": -0.342, "energy_above_hull_meV_per_atom": 31, "cohesive_energy_eV_per_atom": 5.36, "band_gap_eV": 0.0, "states_at_fermi_level_per_eV_per_atom": 0.49, "unenhanced_sommerfeld_coefficient_mJ_per_K2_per_mol_of_atoms": 1.14, "density_g_per_cm3": 7.54, "volume_Å3_per_atom": 15.05, "magnetic_order": "antiferromagnetic", "kind_of_order_is_decided_in_this_method": false, "net_moment_μB_per_formula_unit": 0.0, "dimensions_of_bonding": 3, "is_polar": false, "nearest_neighbours_Å": {"Co–Ru": 2.51, "Sc–Ru": 2.89}, "neighbours": {"Sc": "6 Ru (2 at 2.89 and 4 at 2.98 Å), 6 Co (2 at 2.93 and 4 at 2.97 Å) and 4 Sc (2 at 3.05 and 2 at 3.12 Å)", "Co": "4 Ru at 2.51 Å, 2 Co at 2.54 Å and 6 Sc (2 at 2.93 and 4 at 2.97 Å) [icosahedron]", "Ru": "4 Co at 2.51 Å, 2 Ru at 2.55 Å and 6 Sc (2 at 2.89 and 4 at 2.98 Å) [icosahedron]"}, "lowest_mixture_of_other_formulas": [{"formula": "ScRu", "space_group": "Pm-3m", "share_of_atoms": 0.667, "formation_energy_eV_per_atom": -0.559, "structure_is_from": "the Materials Project"}, {"formula": "Co", "share_of_atoms": 0.333}], "energy_above_that_mixture_meV_per_atom": 31}, "notes_on_the_results": {"notes": ["The magnetic order is undecided, since the lowest states are too close to rank with confidence."]}, "run_times": {"relaxation_and_ground_state": ["r²SCAN single point, 11 runs (6 atoms): from 5 s (480 k-points, light settings) to 33 s (960 k-points, spin-polarised) on 4 vCPUs (AMD EPYC), summing to 2.7 min.", "r²SCAN single point, 15 runs (spin-polarised): from 9 s (12 atoms, 240 k-points, light settings) to 45 s (6 atoms, 960 k-points) on 16 vCPUs (AMD EPYC), summing to 4.7 min.", "r²SCAN relaxation, 5 runs (spin-polarised): from 19 s (6 atoms, 432 k-points, 9 steps) to 54 s (24 atoms, 108 k-points, 5 steps) on 16 vCPUs (AMD EPYC), summing to 2.4 min.", "r²SCAN single point with band energies (6 atoms, 960 k-points, bands at 629 k-points, spin-polarised): 61 s on 16 vCPUs (AMD EPYC).", "Together these used 2.3 vCPU-hours."]}}